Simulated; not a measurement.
{"title": "S in place of As, by its depth in GaAs(001)-c(4×4)β", "sort": "surface segregation", "process": "epitaxy on GaAs from the vapour, or its doping, pretreatment or contamination", "equation": "S (deep) + As (shallow) → S (shallow) + As (deep)", "surface": "GaAs(001)-c(4×4)β: blocks of three As dimers on a whole layer of As. It is clean.", "series": [{"series": "surface segregation, as the dopant changes (its sublattice: anion sites; crystal: GaAs; face: (001)-c(4×4)β; cover: none)", "what_changes": "the dopant", "here": "S"}, {"series": "surface segregation, as the face changes (dopant: S; its sublattice: anion sites; crystal: GaAs; cover: none)", "what_changes": "the face", "here": "(001)-c(4×4)β"}], "method": {"slab": "The slab has 14 atomic layers, and was built at the bulk's r²SCAN+rVV10 lattice constants. Its lowest two layers are held, as is the underside's ending of H on three dangling bonds in four. The top's reconstruction and cover were chosen, and weren't tested against others. The dopant was relaxed from the lattice's sites, and from those with four neighbours in the lattice also with one bond stretched. No other form, such as an interstitial, was searched for. For this record DFT relaxed all but the 28 held atoms of the slab's 122 (Ga₄₈As₆₁H₁₂S), in a periodic cell of 11.30 by 11.30 Å at 90° (1.28 nm²) that is 32.5 Å high.", "dft": "Plane-wave PAW DFT in our DFT code, with a cutoff of 510 eV (around which the plane waves fade out), a 2×2 mesh of k-points shifted from Γ by 0.5 and 0.5 of a step, Gaussian smearing of 0.02 eV and a dipole correction. Structures were converged on r²SCAN+rVV10's own forces, to 0.03 eV/Å unless a doubt says otherwise, by our optimiser, in which a learned potential only chooses the next point. Each energy is then a single point with a search for lower electronic states, magnetic ones included. The values in HSE06-D3(BJ), rev-vdW-DF2 and RPBE are such single points on r²SCAN+rVV10's structures, and not those methods' own minima or saddles. RPBE has no dispersion term, so can put a state that dispersion binds, as it does a large adsorbed molecule, far too high.", "search": "Each slab was relaxed by DFT from the built lattice, with no search for rebuilt forms, so a lower form may exist.", "warnings": "The optimiser's points go through the program's interface for dynamics, which can warn of a trajectory's energy whenever the search jumps to an unrelated structure. A real change of electronic state at a given structure shows against its single point, and is then listed as a doubt."}, "known_errors": ["This sort of step missed our check against measurements. Against 6 measured segregation enthalpies on Si(001) and Ge(001), r²SCAN+rVV10 was off by 0.29 eV on average (53% of their mean size), and too low in 4. On the same structures the error was 0.30 eV (53%) in HSE06-D3(BJ), 0.26 eV (47%) in rev-vdW-DF2, 0.28 eV (51%) in RPBE. Of 9 differences over 0.3 eV between those cases, r²SCAN+rVV10 had the right sign in 8, and was off by 0.39 eV (72%) on average. The references are all one laboratory's, from growth that may not have reached equilibrium, and no compound was checked.", "On our structures, mostly of non-metals, VASP's single points repeated 133 of r²SCAN+rVV10's barriers to 0.008 eV on average (1% of their mean size), and 159 reaction energies to 0.012 eV (1%). A finer k-mesh moved such values by under 0.01 eV on average (under 1%), and by 0.17 eV at most.", "Segregation energies can depend more on the k-mesh than that average, where the dopant gives a carrier. A dopant can also give its carrier to the surface's own states, and its energy then needn't have levelled off by the deep reference's layer.", "Energies are electronic ones, extrapolated to no smearing, with no zero-point, thermal or entropy terms and no spin–orbit coupling. They hold for this slab and coverage, and the slab's size wasn't varied for this case."], "doubts": ["Some of these results are doubtful; see the notes after them."], "values": [{"quantity": "segregation energy to the top atomic layer", "definition": "The neutral slab's energy with the S atom there, less that with it in the eighth atomic layer, so it's negative where the shallower site is favoured. There is one S atom to 128 Å² of the face, so neither state is the dilute bulk's. Where a layer has several such sites, the lowest counts. A state whose carrier was spread out was also relaxed from the structure and moments of one in which it's trapped.", "eV": {"r²SCAN+rVV10": 0.16, "HSE06-D3(BJ)": 0.04, "rev-vdW-DF2": 0.36, "RPBE": 0.35}, "agreement": "The slab's 3 methods with dispersion agree on the sign, and span 0.32 eV, or 200% of r²SCAN+rVV10's value. RPBE, without dispersion, has the same sign as r²SCAN+rVV10."}, {"quantity": "segregation energy to the second atomic layer (a fourfold site next to two anions)", "definition": "As for the value before, at this site.", "eV": {"r²SCAN+rVV10": -0.27, "HSE06-D3(BJ)": -0.39, "rev-vdW-DF2": 0.01, "RPBE": -0.05}, "agreement": "The slab's 3 methods with dispersion lie on both sides of zero, and span 0.40 eV, or 148% of r²SCAN+rVV10's value. RPBE, without dispersion, has the same sign as r²SCAN+rVV10."}, {"quantity": "segregation energy to the second atomic layer (a threefold site next to one anion)", "definition": "As for the value before, at this site.", "eV": {"r²SCAN+rVV10": -0.78, "HSE06-D3(BJ)": -0.93, "rev-vdW-DF2": -0.42, "RPBE": -0.51}, "agreement": "The slab's 3 methods with dispersion agree on the sign, and span 0.51 eV, or 65% of r²SCAN+rVV10's value. RPBE, without dispersion, has the same sign as r²SCAN+rVV10."}, {"quantity": "segregation energy to the fourth atomic layer", "definition": "As for the value before, at this site.", "eV": {"r²SCAN+rVV10": -0.57, "HSE06-D3(BJ)": -0.62, "rev-vdW-DF2": -0.51, "RPBE": -0.51}, "agreement": "The slab's 3 methods with dispersion agree on the sign, and span 0.11 eV, or 19% of r²SCAN+rVV10's value. RPBE, without dispersion, has the same sign as r²SCAN+rVV10."}, {"quantity": "segregation energy to the sixth atomic layer", "definition": "As for the value before, at this site.", "eV": {"r²SCAN+rVV10": -0.13, "HSE06-D3(BJ)": -0.15, "rev-vdW-DF2": -0.1, "RPBE": -0.12}, "agreement": "The slab's 3 methods with dispersion agree on the sign, and span 0.05 eV, or 38% of r²SCAN+rVV10's value. RPBE, without dispersion, has the same sign as r²SCAN+rVV10."}], "notes": ["In HSE06-D3(BJ) the total moment of 3 of the states doesn't fit the number of electrons, since levels are partly filled over the k-points. A state with a gap may lie lower in that method."], "states": {"about": "All of these are r²SCAN+rVV10's, unless a key names another method. An atom's number is its place in the cell, and a bonded neighbour is any atom within about 1.3 times the sum of the covalent radii, which at a saddle can be a mere contact. Bader's charges are left out where their basins were doubtful, and on a slab with covalent bonds between like atoms, where their signs can mislead. Löwdin's are on another scale, and are too positive by the electrons that their orbitals miss, as their mean shows. Atoms' moments are Hirshfeld's. A slab's gap and edges are those of the whole thin slab at its k-points, surface states and underside included, so they aren't the material's own. Those points omit Γ, so they can overstate even the slab's gap, and serve only to compare states. The dipole is the whole cell's, and is positive where its positive end is on top.", "each": [{"state": "S in the top atomic layer", "formula": "Ga₄₈As₆₁H₁₂S", "forms_relaxed_by_dft": 2, "bonded_neighbours_Å": {"S2": "As8 2.32, As3 2.34"}, "loewdin_charges_e": {"S2": -0.1, "mean of all atoms": 0.03}, "moments_muB": {"cell": 1.0, "As10": 0.37, "S2": 0.18}, "gap_eV": {"r²SCAN+rVV10": 0.46, "HSE06-D3(BJ)": 0.8}, "band_edges_from_the_vacuum_eV": {"r²SCAN+rVV10": {"highest_filled": -5.08, "lowest_empty": -4.62}, "HSE06-D3(BJ)": {"highest_filled": -5.27, "lowest_empty": -4.47}}, "dipole_e_Å": -0.41, "positions_Å": "S2 9.23 3.24 25.13; As3 10.73 5.03 25.25; As8 10.17 1.35 24.18"}, {"state": "S in the second atomic layer (a fourfold site next to two anions)", "formula": "Ga₄₈As₆₁H₁₂S", "forms_relaxed_by_dft": 2, "bonded_neighbours_Å": {"S10": "Ga20 2.33, Ga18 2.47, As2 2.34"}, "loewdin_charges_e": {"S10": -0.11, "mean of all atoms": 0.03}, "moments_muB": {"cell": 1.0, "As4": 0.6}, "gap_eV": {"r²SCAN+rVV10": 0.69, "HSE06-D3(BJ)": 1.09}, "band_edges_from_the_vacuum_eV": {"r²SCAN+rVV10": {"highest_filled": -5.3, "lowest_empty": -4.61}, "HSE06-D3(BJ)": {"highest_filled": -5.5, "lowest_empty": -4.41}}, "dipole_e_Å": -0.41, "positions_Å": "As2 8.72 3.28 25.10; S10 7.10 4.17 23.66; Ga18 5.57 2.56 22.56; Ga20 8.37 5.54 22.26"}, {"state": "S in the second atomic layer (a threefold site next to one anion)", "formula": "Ga₄₈As₆₁H₁₂S", "forms_relaxed_by_dft": 1, "bonded_neighbours_Å": {"S7": "Ga18 2.25, Ga15 2.31"}, "loewdin_charges_e": {"S7": -0.27, "mean of all atoms": 0.03}, "moments_muB": {"cell": 1.0, "As1": 0.56, "S7": 0.13}, "gap_eV": {"r²SCAN+rVV10": 0.78, "HSE06-D3(BJ)": 1.18}, "band_edges_from_the_vacuum_eV": {"r²SCAN+rVV10": {"highest_filled": -5.21, "lowest_empty": -4.43}, "HSE06-D3(BJ)": {"highest_filled": -5.41, "lowest_empty": -4.23}}, "dipole_e_Å": -0.44, "positions_Å": "S7 4.17 1.35 23.87; Ga15 2.82 -0.03 22.60; Ga18 5.43 2.63 22.53"}, {"state": "S in the fourth atomic layer", "formula": "Ga₄₈As₆₁H₁₂S", "forms_relaxed_by_dft": 11, "bonded_neighbours_Å": {"S23": "Ga31 2.42, Ga33 2.42, Ga15 2.48, Ga17 2.48"}, "loewdin_charges_e": {"S23": -0.09, "mean of all atoms": 0.03}, "gap_eV": {"r²SCAN+rVV10": 0.0, "HSE06-D3(BJ)": 0.0}, "dipole_e_Å": -0.59, "positions_Å": "Ga15 2.73 -0.02 22.54; Ga17 -0.02 2.73 22.54; S23 1.36 1.36 21.00; Ga31 -0.09 -0.09 19.72; Ga33 2.81 2.80 19.72"}, {"state": "S in the sixth atomic layer", "formula": "Ga₄₈As₆₁H₁₂S", "forms_relaxed_by_dft": 5, "bonded_neighbours_Å": {"S39": "Ga50 2.44, Ga47 2.46, Ga32 2.48, Ga33 2.51"}, "loewdin_charges_e": {"S39": -0.09, "mean of all atoms": 0.03}, "gap_eV": {"r²SCAN+rVV10": 0.0, "HSE06-D3(BJ)": 0.0}, "dipole_e_Å": -0.79, "positions_Å": "Ga32 5.61 -0.03 19.72; Ga33 2.77 2.81 19.75; S39 4.20 1.38 18.26; Ga47 2.75 -0.07 16.89; Ga50 5.61 2.78 16.84"}, {"state": "S in the eighth atomic layer", "formula": "Ga₄₈As₆₁H₁₂S", "forms_relaxed_by_dft": 11, "bonded_neighbours_Å": {"S56": "Ga64 2.45, Ga66 2.45, Ga48 2.48, Ga50 2.48"}, "loewdin_charges_e": {"S56": -0.09, "mean of all atoms": 0.03}, "gap_eV": {"r²SCAN+rVV10": 0.0, "HSE06-D3(BJ)": 0.0}, "dipole_e_Å": -0.96, "positions_Å": "Ga48 8.43 -0.07 16.87; Ga50 5.58 2.78 16.86; S56 7.01 1.36 15.42; Ga64 5.56 -0.07 14.05; Ga66 8.45 2.79 14.05"}]}, "notes_on_the_results": {"doubts": ["In the deep reference the dopant's carrier is spread out, while with the dopant in some shallower sites it's trapped on one other atom. Those values include that trapping, which a hybrid tends to favour.", "As DFT relaxed the state “S in the second atomic layer (a fourfold site next to two anions)”, As4–S10 parted.", "As DFT relaxed the state “S in the second atomic layer (a threefold site next to one anion)”, As1–S7 parted.", "The slab is bonded otherwise in the state “S in the second atomic layer (a fourfold site next to two anions)” than in “S in the eighth atomic layer” (As4–S10 parted), so the energy between them includes that rebuilding.", "The slab is bonded otherwise in the state “S in the second atomic layer (a threefold site next to one anion)” than in “S in the eighth atomic layer” (As1–S7 parted), so the energy between them includes that rebuilding."]}, "run_times": ["r²SCAN+rVV10 relaxation in our DFT code, with the learned potential PET-MAD choosing the steps, 33 runs (122 atoms): 305 to 1,171 s each on 32 vCPUs (AMD EPYC, Intel Xeon).", "r²SCAN+rVV10 single point in our DFT code, with a search for lower electronic states, 33 runs (122 atoms): 175 to 1,326 s each on 32 vCPUs (AMD EPYC, AMD EPYC 9755, Intel Xeon).", "rev-vdW-DF2 single point in our DFT code, with a search for lower electronic states, 6 runs (122 atoms): 130 to 622 s each on 32 vCPUs (AMD EPYC, AMD EPYC 9755, Intel Xeon).", "RPBE single point in our DFT code, with a search for lower electronic states, 6 runs (122 atoms): 231 to 697 s each on 32 vCPUs (AMD EPYC 9755, Intel Xeon).", "HSE06-D3(BJ) single point in our DFT code, with a search for lower electronic states, 6 runs (122 atoms): 38 to 42 s each on one H100."]}